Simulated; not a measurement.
{"formula": "C24H26Cd2N4O10", "space_group": "P-1", "property": "surface energy and band edges", "of": {"face": "(0 1 0)", "termination": "H (out of HO), with H (out of CH2O2) at 0.21 Å, CH (out of CH2) at 0.66 Å, H (out of CH2) at 1.44 Å, Cd at 1.76 Å, CHO2 (out of CH2O2) at 1.91 Å, O (out of HO) at 2.12 Å and HN at 2.58 Å beneath it as cut"}, "method": {"name": "r²SCAN+rVV10 on a slab, with HSE06 for the band edges that are marked so", "program": "dft", "known_error": "In our tests on ten faces, ionisation energies were on average 0.4 eV off in HSE06 and 0.8 in r²SCAN, and up to 1.1 and 1.7 too low (MgO), and seven faces' affinities 0.3 and 0.4 eV off on average, and up to 0.9 and 1.2; the surface energy is untested."}, "notes": ["The band edges are the crystal's own, and leave out the face's states in the gap.", "Layers, chains or molecules can stay where the learned potential left them, with forces under the limit, so the outer atoms' moves are unsure.", "The cut isn't flat, but goes round some atoms.", "The cut breaks 5.3 Cd–O (2.25 to 2.29 Å) and 1.3 Cd–Cd (3.17 Å) bonds per nm², besides 2.6 H···O (1.94 Å) hydrogen bonds, for the two new faces together.", "The slab is bare and stoichiometric. A learned potential (PET-OMat) chose its cut and starting positions, from which r²SCAN+rVV10 relaxed it, with its middle held. A reconstruction may have been missed.", "The remaining notes are on the crystal's structure and ground state.", "The gap in r²SCAN+rVV10 is typically 20 to 30% too narrow, by our tests."], "caution": "Some of these results are doubtful; see the notes after them.", "structure": {"cell": {"a": 7.979, "b": 9.262, "c": 9.479, "alpha": 62.88, "beta": 92.73, "gamma": 85.02}, "sites": [["N", "2i", 0.0522, 0.285, 0.2156], ["N", "2i", 0.1795, 0.6862, 0.6749], ["H", "2i", 0.0466, 0.6043, 0.1006], ["H", "2i", 0.0161, 0.2471, 0.6651], ["H", "2i", 0.0755, 0.5474, 0.3061], ["H", "2i", 0.1276, 0.3699, 0.7981], ["H", "2i", 0.1611, 0.9771, 0.221], ["H", "2i", 0.1612, 0.3162, 0.1595], ["H", "2i", 0.1883, 0.881, 0.0152], ["H", "2i", 0.3734, 0.9571, 0.5438], ["H", "2i", 0.3451, 0.1137, 0.8924], ["H", "2i", 0.3761, 0.0361, 0.1007], ["H", "2i", 0.3944, 0.3936, 0.9809], ["H", "2i", 0.3923, 0.4544, 0.1104], ["H", "2i", 0.3563, 0.8291, 0.9248], ["Cd", "2i", 0.3761, 0.5852, 0.5731], ["C", "2i", 0.0128, 0.4478, 0.7883], ["C", "2i", 0.0126, 0.8612, 0.7303], ["C", "2i", 0.0437, 0.9943, 0.2669], ["C", "2i", 0.0503, 0.6144, 0.7492], ["C", "2i", 0.0552, 0.1312, 0.6681], ["C", "2i", 0.1603, 0.8426, 0.6617], ["C", "2i", 0.2051, 0.1144, 0.6016], ["C", "2i", 0.2587, 0.9698, 0.596], ["C", "2i", 0.3085, 0.2538, 0.5394], ["C", "2i", 0.3257, 0.8572, 0.0213], ["C", "2i", 0.387, 0.7126, 0.1804], ["C", "2i", 0.4046, 0.0095, 1.0024], ["O", "2i", 0.2667, 0.3716, 0.5691], ["O", "2i", 0.327, 0.404, 0.0599], ["O", "2i", 0.3368, 0.716, 0.302], ["O", "2i", 0.4309, 0.2451, 0.4628], ["O", "2i", 0.4888, 0.5967, 0.1829]], "relaxed_in": "r²SCAN+rVV10", "starting_structure": "a measured one from the Crystallography Open Database", "slab": {"atoms": 198, "thickness_A": 24.5, "surface_cell": {"a": 7.98, "b": 9.48, "gamma": 87.3}}}, "values": {"surface_energy_J_per_m2": 0.45, "ionisation_energy_eV": 5.89, "electron_affinity_eV": 2.09, "ionisation_energy_hse06_eV": 6.25, "electron_affinity_hse06_eV": 1.68, "gap_at_face_eV": 3.65, "empty_surface_states_below_conduction_bottom_eV": 0.14, "tensile_surface_stress_averaged_over_directions_N_per_m": 0.2, "outer_atoms_move_out_from_slab_middle_A": {"H": -0.01}}, "ground_state": {"method": "r²SCAN+rVV10", "program": "dft", "energy_above_hull_meV_per_atom": 116, "magnetic_order": "none"}, "notes_on_the_results": {"notes": ["Relaxing moves H atoms by up to 1.2 Å, so the values are of a face that has rearranged, and may no longer end as it was cut."]}, "run_times": {"this_property": ["The learned potential PET-OMat, first guess at the structure, which DFT may not use (66 atoms): 43 s on 4 vCPUs (Intel Xeon).", "The learned potential PET-OMat, screening and relaxations of candidate slabs, 8 runs: from 10 s (at most 128 atoms) to 24 min (at most 200 atoms, 12 faces) on 16 vCPUs, summing to 61 min.", "r²SCAN+rVV10 relaxation in a fixed cell, 6 runs (cell with vacuum): from 81 s (132 atoms, 6 k-points, 16 steps) to 3.7 min (198 atoms, 4 k-points, 14 steps) on 16 vCPUs, summing to 15 min.", "r²SCAN+rVV10 single point, 17 runs: from 10 s (66 atoms, 36 k-points) to 10 min (198 atoms, 42 k-points, cell with vacuum) on 16 vCPUs, summing to 30 min.", "r²SCAN+rVV10 single point with band energies, 5 runs: from 10 s (66 atoms, 8 k-points, bands at 1 k-point) to 4.0 min (264 atoms, 6 k-points, bands at 14 k-points, cell with vacuum) on 16 vCPUs, summing to 9.6 min.", "HSE06 single point with band energies (66 atoms, 8 k-points, bands at 4 k-points): 24 s on 16 vCPUs (AMD EPYC).", "HSE06 single point, 2 runs (cell with vacuum): 89 s (198 atoms, 2 k-points) and 1.9 min (132 atoms, 4 k-points) on 16 vCPUs.", "Together these used 32 vCPU-hours.", "These runs were for 5 cuts of its faces together."]}}